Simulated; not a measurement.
{"formula": "Zr2Rh4In3", "space_group": "C2/m", "property": "Bader charges", "method": {"name": "r²SCAN, with Bader's analysis of the density", "program": "our DFT code", "known_error": "In our tests on over 100 crystals, our DFT code's and VASP's mean charges of an element differed by 0.01 e in the median, and by about 0.3 e at most, in perchlorates, where our DFT code's match a calculation with all the electrons."}, "notes": ["Sites are numbered by element in the order of the structure's list, and are given only where an element's atoms differ by 0.05 e or more.", "A Bader charge is not an oxidation state: in a salt it's usually smaller, and in an alloy it also counts how the atoms share the space.", "Our own script averages the atoms' charges, and gives any maximum of the density on a bond between two like atoms of a non-metal or metalloid to those atoms.", "Electrons between the atoms, as in an electride, count as an atom's unless the density has a maximum there."], "values": {"mean_charges_e": {"Zr": 1.64, "Rh": -1.01, "In": 0.25}, "charges_of_unlike_sites_e": {"In1": 0.38, "In2": 0.19}, "mean_basin_volumes_Å3": {"Zr": 13.3, "Rh": 19.7, "In": 17.5}}, "structure": {"cell": {"a": 8.47, "b": 4.317, "c": 8.724, "beta": 98.6}, "sites": [["Zr", "4i", 0.3287, 0, 0.7891], ["Rh", "4i", 0.0145, 0, 0.3232], ["Rh", "4i", 0.3336, 0, 0.1062], ["In", "2a", 0, 0, 0], ["In", "4i", 0.343, 0, 0.4256]], "relaxed_in": "r²SCAN", "starting_structure": "a calculated one from the Alexandria database"}, "ground_state": {"method": "r²SCAN", "program": "our DFT code", "energy_above_hull_meV_per_atom": 84, "magnetic_order": "none"}, "run_times": {"this_property": ["Our DFT code, r²SCAN single point with Bader charges (9 atoms, 576 k-points): 16 s on 16 vCPUs (Intel Xeon)."]}}